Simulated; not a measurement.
{"formula": "BiScSe3", "space_group": "P2_1/m", "property": "spin–orbit splittings at the band edges", "method": {"name": "r²SCAN with spin–orbit coupling", "program": "dft", "known_error": "In our tests on 11 semiconductors with no atom heavier than tellurium, r²SCAN's split-off energies were typically 5% under the measured ones (in Carrier and Wei, arXiv:cond-mat/0403409), while its gaps are usually too narrow, and its spin splittings have had only one test against measurement (Sakano et al., arXiv:1205.3005)."}, "notes": ["The bands, and so the gap, were made self-consistent with spin–orbit coupling, with no atom moved.", "The crystal has an inversion, which with time reversal keeps every level twofold, so no band's spins are split.", "Coordinates of k are in the reciprocal axes of the conventional cell.", "The remaining notes are on the crystal's structure and ground state.", "Without spin–orbit coupling, the gap in r²SCAN+rVV10 of a compound of Pb, Bi or Po can be far wider than the real one, as it is in PbTe and Bi₂Te₃.", "With spin–orbit coupling a gap in r²SCAN+rVV10 is usually too narrow, so it needn't be nearer the real one than the gap without."], "structure": {"cell": {"a": 6.723, "b": 3.975, "c": 10.41, "beta": 100.09}, "sites": [["Bi", "2e", 0.1511, 0.25, 0.1483], ["Sc", "2e", 0.2656, 0.25, 0.5148], ["Se", "2e", 0.5364, 0.25, 0.3467], ["Se", "2e", 0.7367, 0.25, 1.0144], ["Se", "2e", 0.9466, 0.25, 0.6388]], "relaxed_in": "r²SCAN+rVV10", "starting_structure": "a calculated one from the Alexandria database"}, "values": {"r²SCAN_gap_without_the_coupling_eV": 1.18, "r²SCAN_gap_with_the_coupling_eV": 0.63, "valence_top_at": "near k = (0.13, 0, 0.46)", "conduction_bottom_at": "zone-boundary point k = (0.5, 0, −0.5)", "valence_spin_splitting_meV": 0, "valence_spin_splitting_coefficient_α_eV_Å": 0, "conduction_spin_splitting_meV": 0, "conduction_spin_splitting_coefficient_α_eV_Å": 0}, "ground_state": {"method": "r²SCAN+rVV10", "program": "dft", "energy_above_hull_meV_per_atom": 35, "magnetic_order": "none"}, "notes_on_the_results": {"notes": ["Without the coupling, neither edge is a threefold level that lies clear of the other bands, so no split-off energy is given."]}, "run_times": {"this_property": ["r²SCAN single point, 2 runs (10 atoms): 5 s (36 k-points) and 10 s (150 k-points) on 4 vCPUs (AMD EPYC 9R45).", "r²SCAN single point with band energies, 4 runs (10 atoms, 36 k-points): from 10 s (bands at 25 k-points) to 14 s (bands at 84 k-points) on 4 vCPUs, summing to 49 s.", "r²SCAN+SOC single point with band energies (10 atoms, 36 k-points, with a search for the band edges over many further k-points): 14 s on 16 vCPUs (AMD EPYC).", "Together these used 8.0 vCPU-minutes."]}}